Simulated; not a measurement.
{"formula": "Sc5SiSe5", "space_group": "C2/m", "property": "surface energy and work function", "of": {"face": "(0 0 1)", "termination": "half a plane of Se, with ScSe at 1.23 Å beneath it as cut"}, "method": {"name": "r²SCAN on a slab", "program": "dft", "known_error": "In our r²SCAN tests, work functions were 0.2 eV too low on average and up to 0.7 (37 faces of 16 crystals), and five elements' mean surface energies within 21% of measurement; compounds' are untested."}, "notes": ["The surface stress is rough: in our test on one face of a metal, it went from 0.8 to 1.9 N/m with the mesh and the thickness.", "The cut leaves half of one plane on each side, and a face that ends in a whole plane can have very different values.", "The cut breaks 12.0 Sc–Se (2.66 to 2.75 Å) bonds per nm², for the two new faces together.", "The slab is bare and stoichiometric. A learned potential (PET-OMat) chose its cut and starting positions, from which r²SCAN relaxed it. A reconstruction may have been missed, and no other thickness was tried."], "structure": {"cell": {"a": 12.207, "b": 5.439, "c": 7.687, "beta": 108.45}, "sites": [["Sc", "2a", 0, 0, 0], ["Sc", "4i", 0.339, 0, 0.671], ["Sc", "4i", 0.3413, 0, 0.1699], ["Si", "2b", 0, 0.5, 0], ["Se", "2d", 0, 0.5, 0.5], ["Se", "4i", 0.1703, 0, 0.334], ["Se", "4i", 0.1697, 0, 0.8362]], "relaxed_in": "r²SCAN", "starting_structure": "a calculated one from the Alexandria database", "slab": {"atoms": 44, "thickness_A": 14.6, "surface_cell": {"a": 6.68, "b": 10.19, "gamma": 102.8}}}, "values": {"surface_energy_J_per_m2": 0.72, "work_function_eV": 4.39, "tensile_surface_stress_averaged_over_directions_N_per_m": 0.4, "outer_atoms_move_out_from_slab_middle_A": {"Se": 0.02}}, "ground_state": {"method": "r²SCAN", "program": "dft", "energy_above_hull_meV_per_atom": 1, "magnetic_order": "none"}, "notes_on_the_results": {"notes": ["Another cut of this face gives 0.81 J/m², as the mean of its two sides."]}, "run_times": {"this_property": ["The learned potential PET-OMat, first guess at the structure, which DFT may not use (11 atoms): 9 s on 4 vCPUs (AMD EPYC).", "The learned potential PET-OMat, screening and relaxations of candidate slabs, 3 runs (at most 112 atoms): from 27 s (1 face) to 2.7 min (15 faces) on 16 vCPUs (AMD EPYC), summing to 4.0 min.", "r²SCAN relaxation in a fixed cell (44 atoms, 15 k-points, cell with vacuum, 5 steps): 5 s on one H100 GPU.", "r²SCAN relaxation in a fixed cell, 2 runs (cell with vacuum, 5 steps): 43 s (22 atoms, 49 k-points) and 90 s (44 atoms, 24 k-points) on 16 vCPUs.", "r²SCAN relaxation in a fixed cell (22 atoms, 49 k-points, cell with vacuum, 5 steps): 1.7 min on 4 vCPUs (Intel Xeon 6975P-C).", "r²SCAN single point (44 atoms, 40 k-points, cell with vacuum): 5.7 min on 4 vCPUs (Intel Xeon Platinum 8488C).", "r²SCAN single point, 4 runs: from 26 s (11 atoms, 900 k-points) to 85 s (44 atoms, 54 k-points, cell with vacuum) on 16 vCPUs (AMD EPYC), summing to 3.2 min.", "r²SCAN single point, 3 runs: from 4 s (22 atoms, 100 k-points, cell with vacuum) to 6 s (22 atoms, 486 k-points) on one H100 GPU, summing to 14 s.", "Together these used 3.0 vCPU-hours and 18 s of an H100.", "These runs were for 4 cuts of its faces together."]}}